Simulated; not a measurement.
{"material": "amorphous Mg₃₆Si₃₂Al₂₂Ti₁₀ oxide", "family": "silicate, aluminate and oxynitride glasses", "design": {"Al": 22, "Mg": 36, "Sr": 0, "La": 0, "Y": 0, "Sc": 0, "Ta": 0, "Ti": 10, "nitrogen": 0}, "nominal_atomic_percent": {"Mg": 14.23, "Si": 12.65, "Al": 8.7, "Ti": 3.95, "O": 60.47}, "method": "A learned potential (a NEP fitted to r²SCAN) cooled 15 melts of about 400 atoms from 3624 K at 7 K/ps in LAMMPS. Its dynamics became unstable in 1 more. Anions were kept from pairing in the melts, and any percentage of N in the name is of the anions. The densities and neighbours are the potential's, at 300 K, over the 15 that stayed amorphous. The mean coordination counts the anions around a cation, which lie within 2.4 Å of Al, 2.7 Å of Mg, 2.1 Å of Si and 2.55 Å of Ti. The neighbours are counted in the same way. The rest are means over small cells, which the potential quenched faster. r²SCAN in the DFT code relaxed the atoms without spin, in a cell whose volume the potential had set, and HSE06 was run on the result. A gap lies between a cell's highest filled and lowest empty levels at Γ, so tail and defect states count. The formation energy is from the elements' crystals and O₂ and N₂ molecules, with no correction. The quench is many orders of magnitude faster than any real melt's, and the glass has no hydrogen or pores, so a deposited film may be denser or lighter. This composition may crystallise or unmix when it is really melted.", "check_against_measurements": {"summary": "This method's density was compared with 56 measurements on bulk silicate, aluminate and oxynitride glasses, of which 23 were new after the potential's last refit. It was 4% low on average and 11% low at worst, in the only glass with Ta, and a change between two glasses was off by 3.7% (root mean square). Only one glass had Ti, and every one with nitrogen also had Mg, Sr, Sc, Y or La. The number density is the same quantity over the known mean mass, so it has the same errors. No deposited film was compared, and nor was any gap, formation energy or coordination number.", "properties": {"density": {"bar": "met", "least_change_taken_as_resolved": "8%"}, "number density": {"bar": "met", "least_change_taken_as_resolved": "8%"}}}, "density_g_per_cm3": {"mean": 2.789, "standard_error": 0.011}, "atoms_per_nm3": {"mean": 80.284, "standard_error": 0.332}, "mean_coordination": {"mean": 4.507, "standard_error": 0.011}, "formation_energy_ev_per_atom": {"mean": -2.992, "standard_error": 0.003}, "r2scan_gap_ev": {"mean": 3.452, "standard_error": 0.187}, "hse06_gap_ev": {"mean": 4.813, "standard_error": 0.179}, "each_glass_density_g_per_cm3": [2.725, 2.766, 2.82, 2.868, 2.805, 2.775, 2.803, 2.846, 2.835, 2.804, 2.753, 2.714, 2.742, 2.806, 2.779], "neighbours": {"Al": {"O": {"number": 4.274, "distance_angstrom": 1.801}}, "Mg": {"O": {"number": 4.927, "distance_angstrom": 2.099}}, "Si": {"O": {"number": 4.008, "distance_angstrom": 1.634}}, "Ti": {"O": {"number": 5.101, "distance_angstrom": 1.945}}}, "small_cells": {"asked": 6, "relaxed": 6, "with_hse06": 6, "whose_relaxation_ended_early": 0, "with_crystalline_order": 0}, "run_times": ["a learned potential's quench at 7 K/ps in LAMMPS, 4 melts to a run, 4 runs (400 to 402 atoms): 3,208 to 3,934 s each on 4 vCPUs (AMD EPYC, Intel Xeon).", "a learned potential's quench of 6 small cells in LAMMPS (81 atoms): 239 s on 4 vCPUs (AMD EPYC).", "r²SCAN relaxation, 6 runs (76 to 83 atoms): 26 to 110 s each on 16 vCPUs (AMD EPYC, Intel Xeon).", "r²SCAN single point, 6 runs (76 to 83 atoms): 6 to 19 s each on 16 vCPUs (AMD EPYC, Intel Xeon).", "HSE06 single point, 6 runs (76 to 83 atoms): 11 to 55 s each on 16 vCPUs (AMD EPYC, Intel Xeon)."]}